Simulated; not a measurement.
{"formula": "C34H18O20Sr5", "space_group": "P-1", "property": "effective masses", "method": {"name": "r²SCAN+rVV10 without spin–orbit coupling or phonons, as the bare bands' conductivity masses, averaged over each edge's carriers at 300 K", "program": "The DFT code and BoltzTraP2 26.3.1"}, "notes": ["A carrier's mass is the harmonic mean over directions.", "The distance to the next band is the least at one k-point, among the states within 0.1 eV of the edge.", "A density-of-states mass gives the effective density of states at 300 K, and can lie under the conductivity mass where a band isn't parabolic.", "Values are capped at 50 mₑ. A heavier mass is only rough, and the interpolation's noise can make it far too light.", "Coordinates of k are in the reciprocal axes of the conventional cell.", "The remaining notes are on the crystal's structure and ground state.", "The gap in r²SCAN+rVV10 is typically 20 to 30% too narrow, by our tests."], "caution": "Some of these results are doubtful; see the notes after them.", "structure": {"cell": {"a": 6.954, "b": 10.148, "c": 12.322, "alpha": 91.33, "beta": 89.66, "gamma": 104.2}, "sites": [["Sr", "1a", 0, 0, 0], ["Sr", "2i", 0.1247, 0.3787, 0.1169], ["Sr", "2i", 0.4315, 0.7898, 0.0553], ["H", "2i", -0.0242, 0.1832, 0.6701], ["H", "2i", 0.0758, 0.3114, 0.4973], ["H", "2i", 0.1111, 0.8757, 0.6317], ["H", "2i", 0.1901, 0.1529, 0.3756], ["H", "2i", 0.2644, 0.8266, 0.4574], ["H", "2i", 0.3052, 0.5359, 0.5063], ["H", "2i", 0.3699, 0.6419, 0.3557], ["H", "2i", 0.4303, 0.641, 0.6842], ["H", "2i", 0.3846, 0.1855, 0.5471], ["C", "2i", 0.0724, 0.285, 0.6711], ["C", "2i", 0.0831, 0.2616, 0.8699], ["C", "2i", 0.1298, 0.3547, 0.5759], ["C", "2i", 0.1406, 0.344, 0.7714], ["C", "2i", 0.2594, 0.4827, 0.5807], ["C", "2i", 0.2649, 0.8706, 0.6285], ["C", "2i", 0.2681, 0.4745, 0.7765], ["C", "2i", 0.2797, 0.92, 0.8279], ["C", "2i", 0.2963, 0.5719, 0.2898], ["C", "2i", 0.31, 0.1015, 0.1758], ["C", "2i", 0.3273, 0.5507, 0.8817], ["C", "2i", 0.3288, 0.5417, 0.6803], ["C", "2i", 0.3508, 0.8426, 0.5315], ["C", "2i", 0.3418, 0.1439, 0.3763], ["C", "2i", 0.3757, 0.892, 0.7238], ["C", "2i", 0.4262, 0.1151, 0.2782], ["C", "2i", 0.4519, 0.1642, 0.4712], ["O", "2i", 0.0888, 0.8146, 0.1245], ["O", "2i", 0.1521, 0.1408, 0.1759], ["O", "2i", 0.1918, 0.5473, 0.9528], ["O", "2i", 0.1948, 0.457, 0.3138], ["O", "2i", 0.205, 0.8214, 0.8887], ["O", "2i", 0.2115, 0.2677, 0.9442], ["O", "2i", 0.2736, 0.0406, 0.848], ["O", "2i", 0.3235, 0.6153, 0.1938], ["O", "2i", 0.3738, 0.0515, 0.091], ["O", "2i", 0.5008, 0.6222, 0.8942]], "relaxed_in": "r²SCAN+rVV10", "starting_structure": "a measured one from the Crystallography Open Database"}, "values": {"electron_mass_mₑ": 7.4, "electron_masses_by_direction_mₑ": {"at 2° from [110]": 3.6, "at 13° from [101]": 8.6, "at 24° from [1−1−1]": "over 50"}, "electron_mass_within_layers_mₑ": 6.5, "electron_density_of_states_mass_mₑ": 8.5, "effective_density_of_conduction_states_at_300_K_per_cm3": 6.2e+20, "conduction_bottom_at": "zone-boundary point k = (0.5, −0.5, 0)", "distance_to_the_next_conduction_band_eV": 0.01, "hole_mass_mₑ": 19, "hole_masses_by_direction_mₑ": {"at 3° from [1−10]": 15, "at 21° from c": 17, "at 28° from [110]": 35}, "hole_mass_within_layers_mₑ": 20, "hole_density_of_states_mass_mₑ": 13, "effective_density_of_valence_states_at_300_K_per_cm3": 1.2e+21, "valence_top_at": "near k = (0.1, −0.08, 0.45)", "distance_to_the_next_valence_band_eV": 0.0}, "ground_state": {"method": "r²SCAN+rVV10", "program": "dft", "energy_above_hull_meV_per_atom": 165, "magnetic_order": "none"}, "notes_on_the_results": {"notes": ["The conduction band comes within 0.02 eV of its bottom at a point near k = (0.1, −0.08, 0.45) too.", "Electrons, whose edge lies at the zone-boundary point k = (0.5, −0.5, 0): 3.63 mₑ at 2° from [110], 8.63 at 13° from [101] and 68 at 24° from [1−1−1], with a harmonic mean of 7.39. Within the layers the mass runs from 3.63 mₑ along [110] to 28.9 at 22° from [1−10], with a harmonic mean of 6.45. Their band comes within 0.02 eV of that edge at a point near k = (0.1, −0.08, 0.45), where the gap counts as direct. Their density-of-states mass, with all bands and valleys, is 8.50 mₑ. At the edge's own wavevector, the next band lies 0.25 eV higher. Among the states within 0.1 eV of the edge, that vertical distance falls to about 0.01 eV.", "HSE06 puts the conduction bottom at zone-boundary point k = (0, 0, 0.5), so the electrons' masses may differ from these.", "HSE06 puts the valence top at zone-boundary point k = (0, 0, 0.5), so the holes' masses may differ from these."], "on_the_method": {"known_error": "We have no test on bands as narrow as its electrons' and holes', whose masses depend strongly on the functional, and whose real carriers often hop as small polarons."}}, "run_times": {"this_property": ["r²SCAN+rVV10 single point with band energies, 6 runs (77 atoms, 12 k-points): from 14 s (bands at 2 k-points) to 1.9 min (bands at 320 k-points) on 16 vCPUs (AMD EPYC), summing to 6.5 min.", "BoltzTraP2, band interpolation and Boltzmann transport (77 atoms, 15 bands, 384 irreducible k-points): 7 s on 4 vCPUs (AMD EPYC).", "Together these used 1.8 vCPU-hours."]}}